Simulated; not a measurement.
{"formula": "Ca3Ag2Au", "space_group": "P4/mmm", "property": "Mössbauer parameters", "of": {"nucleus": "197Au"}, "method": {"name": "r²SCAN", "program": "dft", "known_error": "Those of linear gold(I) were 11 to 38% too small, and those of square-planar gold(III) up to 1.9 mm/s off, most of all where the measured one is near zero."}, "notes": ["Spin–orbit coupling is left out, which can move the gradients at and beside Au. In our tests it moved some heavy elements' by next to nothing, and Bi's in Bi₂Se₃ by over half.", "The line was fitted to shifts from −1.47 to +2.45 mm/s, so one outside that range may be further off."], "structure": {"cell": {"a": 3.66, "c": 10.972}, "sites": [["Ca", "1a", 0, 0, 0], ["Ca", "2g", 0, 0, 0.3409], ["Ag", "2h", 0.5, 0.5, 0.168], ["Au", "1d", 0.5, 0.5, 0.5]], "relaxed_in": "r²SCAN", "starting_structure": "a calculated one from the Alexandria database"}, "values": {"sites": {"Au": {"isomer_shift_mm_per_s": null, "quadrupole_splitting_mm_per_s": -0.04, "Vzz_1e21_V_per_m2": -0.37, "asymmetry": 0, "Vzz_axis": "along c"}}}, "ground_state": {"method": "r²SCAN", "program": "dft", "energy_above_hull_meV_per_atom": 33, "magnetic_order": "none"}, "notes_on_the_results": {"notes": ["The parameters are for atoms at rest. Velocities are for the γ ray of 77.3 keV. The splitting has the sign of eQVzz, for the ground level's tabulated quadrupole moment Q of +547 mb (Stone, IAEA, INDC(NDS)-0833, 2021).", "At Au the isomer shift comes out as +6.53 mm/s.", "By Löwdin's projections in the DFT code, Au's d orbitals hold 9.70 electrons, and dxy + dx²−y² − (dxz + dyz)/2 − dz² is 0.00, with z along the axis of Vzz. These counts move charge from anions to cations, so they compare only between sites with like neighbours, and to about 0.03 electron. A positive imbalance makes Vzz more positive, but uneven p orbitals, which aren't counted, often outweigh it.", "The isomer shift is against a source in Pt, from the density at the nucleus by a straight line that is fitted to the measured shifts of 12 sites. It misses those by nearly a fifth of their range, so the shift isn't given as a value."]}, "run_times": {"this_property": ["r²SCAN single point with electric field gradients (6 atoms, 2,560 k-points): 53 s on 4 vCPUs (Intel Xeon).", "r²SCAN single point with electric field gradients on a coarser k-mesh as a check (6 atoms, 1,152 k-points): 47 s on 4 vCPUs (Intel Xeon).", "r²SCAN single point (6 atoms, 588 k-points): 21 s on 4 vCPUs (Intel Xeon).", "Together these used 8.1 vCPU-minutes."]}}